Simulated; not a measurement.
{"formula": "LaPd2ZnAl", "space_group": "I-4m2", "property": "optical response and colour of a metal", "method": {"name": "r²SCAN", "program": "dft", "known_error": "In our tests on 21 metals, its reflectance near 633 nm missed the measured one by 4 percentage points in the median, but by 19 to 28 in copper, TiN and AuAl₂, and in an earlier test by 38 in VN."}, "notes": ["The spectrum is that of independent particles, without local fields or spin–orbit coupling. The free electrons' damping isn't calculated, but taken as 0.1 eV. The transitions between bands are smeared by 0.1 eV, and their lifetimes, which would smooth peaks and dips, are left out.", "A reflectance is a flat surface's at normal incidence, and the colour is that of its mirror reflection in daylight. They and ε are means over polarisations. The film is free-standing and has that mean ε, and the sunlight is AM1.5G. The sphere is far smaller than the wavelength, and a value for a range is a mean over photon energy.", "r²SCAN misplaces the f levels of La, so the transitions from or to them are unreliable.", "The lowest plasmon is taken as the first energy at which ε₁ rises through zero with an ε₂ under 2, or under 5 if that zero is sharp. The strongest peak of energy loss can lie far higher. Over 8 eV ε₁ often grazes zero, so the plasmon can be many eV wide, and another zero could have counted. Its energy hasn't been tested against measurement."], "values": {"unscreened_plasma_energy_of_free_electrons_eV": 5.34, "least_unscreened_plasma_energy_over_polarisations_eV": 3.79, "polarisation_of_plasmon_and_onset": "across c", "lowest_plasmon_eV": 12.27, "interband_onset_eV": null, "reflectance_percent": {"450 nm": 46, "550 nm": 58, "633 nm": 68, "650 nm": 70}, "permittivity_at_633_nm": {"ε1": -9.8, "ε2": 10}, "interband_ε2": {"0.5 eV": 94, "0.75 eV": 51, "1 eV": 41, "1.25 eV": 29, "1.5 eV": 17, "2 eV": 9.4, "3 eV": 9.1, "5 eV": 5.3}, "plasmonic_quality_−ε1/ε2_at_633_nm": 0.98, "colour_CIELAB": {"L*": 81, "a*": 1, "b*": 12, "C*": 12}, "sunlight_absorbed_by_an_opaque_piece_percent": 31, "daylight_through_a_10_nm_film_percent": 38, "width_of_hyperbolic_range_eV": 0.0, "absorption_of_a_small_sphere_in_water_um2_per_um3": {"400 to 700 nm": 26, "700 to 1350 nm": 3.8}, "mean_interband_ε2_from_800_to_2500_nm": 42}, "structure": {"cell": {"a": 4.149, "c": 11.405}, "sites": [["La", "2a", 0, 0, 0], ["Pd", "4e", 0, 0, 0.3794], ["Zn", "2c", 0, 0.5, 0.25], ["Al", "2d", 0, 0.5, 0.75]], "relaxed_in": "r²SCAN", "starting_structure": "a calculated one from the Alexandria database"}, "ground_state": {"method": "r²SCAN", "program": "dft", "energy_above_hull_meV_per_atom": 48, "magnetic_order": "none"}, "notes_on_the_results": {"notes": ["The free electrons' plasma energy is 5.34 eV (6.0 across c and 3.8 along c). The plasmon is given for light polarised across c, where the crystal conducts best. With the transitions between bands, the lowest plasmon lies at 12.27 eV, where that polarisation's ε₁ rises through zero and ε₂, with the free electrons' part, is 1.1.", "For light polarised across c, the ε₂ of the transitions between bands is already over 1 at 0.3 eV, the lowest energy that is looked at, so no onset is given. A clear window, in which it stays under 1 just above the plasmon, is looked for only where the plasmon lies under 5 eV.", "The absorption of a small sphere of it in water has no strong, clear peak between 0.5 and 5 eV, but rises to 86 μm² per μm³ by 5 eV. The sphere's plasmon needs ε₁ near −3.5 and a small ε₂.", "From 7.21 eV to 7.75 eV, ε₁ is negative for one polarisation and positive for another. But to count as hyperbolic it has to be larger in size than ε₂ in both, and no such range is 0.05 eV wide. Within that stretch it comes nearest at 7.37 eV, where ε is −0.33 + 3.0i across c and 0.33 + 3.0i along c."]}, "run_times": {"this_property": ["r²SCAN single point with independent-particle optics (5 atoms, 800 k-points, 400-point k-mesh for the optics, 85 bands, k·p interpolation between the k-points): 1.8 min on 4 vCPUs (Intel Xeon)."]}}